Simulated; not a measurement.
{"formula": "Sr3Pd2Cu2Ge4", "space_group": "Immm", "property": "optical response and colour of a metal", "method": {"name": "r²SCAN", "program": "dft", "known_error": "In our tests on 21 metals, its reflectance near 633 nm missed the measured one by 4 percentage points in the median, but by 19 to 28 in copper, TiN and AuAl₂, and in an earlier test by 38 in VN."}, "notes": ["The spectrum is that of independent particles, without local fields or spin–orbit coupling. The free electrons' damping isn't calculated, but taken as 0.1 eV. The transitions between bands are smeared by 0.1 eV, and their lifetimes, which would smooth peaks and dips, are left out.", "The lowest plasmon is taken as the first energy at which ε₁ rises through zero with an ε₂ under 2, or under 5 if that zero is sharp. The strongest peak of energy loss can lie far higher. Over 8 eV ε₁ often grazes zero, so the plasmon can be many eV wide, and another zero could have counted. Its energy hasn't been tested against measurement."], "values": {"unscreened_plasma_energy_of_free_electrons_eV": 3.69, "least_unscreened_plasma_energy_over_polarisations_eV": 2.02, "polarisation_of_plasmon_and_onset": "along a", "lowest_plasmon_eV": 12.9, "interband_onset_eV": null, "reflectance_percent": {"450 nm": 42, "550 nm": 52, "633 nm": 51, "650 nm": 50}, "permittivity_at_633_nm": {"ε1": -5.5, "ε2": 9.5}, "interband_ε2": {"0.5 eV": 25, "0.75 eV": 28, "1 eV": 21, "1.25 eV": 26, "1.5 eV": 23, "2 eV": 8.8, "3 eV": 7.2, "5 eV": 6.3}, "plasmonic_quality_−ε1/ε2_at_633_nm": 0.58, "colour_CIELAB": {"L*": 77, "a*": -3, "b*": 10, "C*": 10}, "sunlight_absorbed_by_an_opaque_piece_percent": 46, "daylight_through_a_10_nm_film_percent": 41, "width_of_hyperbolic_range_eV": 0.34, "absorption_of_a_small_sphere_in_water_um2_per_um3": {"400 to 700 nm": 26, "700 to 1350 nm": 9.6}, "mean_interband_ε2_from_800_to_2500_nm": 25}, "structure": {"cell": {"a": 4.331, "b": 4.508, "c": 24.293}, "sites": [["Sr", "2a", 0, 0, 0], ["Sr", "4j", 0.5, 0, 0.1474], ["Pd", "4i", 0, 0, 0.248], ["Cu", "4j", 0.5, 0, 0.4024], ["Ge", "4i", 0, 0, 0.4482], ["Ge", "4j", 0.5, 0, 0.3013]], "relaxed_in": "r²SCAN", "starting_structure": "a calculated one from the Open Quantum Materials Database"}, "ground_state": {"method": "r²SCAN", "program": "dft", "energy_above_hull_meV_per_atom": 32, "magnetic_order": "none"}, "notes_on_the_results": {"notes": ["A reflectance is a flat surface's at normal incidence, and the colour is that of its mirror reflection in daylight. They and ε are means over polarisations. The film is free-standing, and the sunlight is AM1.5G. The sphere is far smaller than the wavelength, and a value for a range is a mean over photon energy.", "The crystal is so anisotropic that the film is calculated from the whole tensor of ε, and not from its mean. The film's value is the daylight that passes through flat grains which are much wider than the wavelength, averaged over all their orientations, for unpolarised light that falls face on. A single crystal 10 nm thick would pass 33 to 47%, depending on its orientation. A film whose grains are far smaller than its thickness would pass 41%, by Bruggeman's effective medium. We haven't tested either model of the grains against a measured film, and grains of a size between them can give a value outside both.", "The free electrons' plasma energy is 3.69 eV (4.5 along a, 4.1 along b and 2.0 along c). The plasmon is given for light polarised along a, where the crystal conducts best. That polarisation's ε₁ first rises through zero at 1.06 eV, but with an ε₂ of 14 that is too damped to count as a plasmon. The lowest zero that is sharp, or has little loss, is the plasmon at 12.90 eV.", "Up to 8 eV, the mean ε₂ of the transitions between bands has local peaks of 30 at 1.4 eV and 7.8 at 4.4 eV. For light polarised along a, the ε₂ of the transitions between bands is already over 1 at 0.3 eV, the lowest energy that is looked at, so no onset is given. A clear window, in which it stays under 1 just above the plasmon, is looked for only where the plasmon lies under 5 eV.", "At 633 nm, by axis, ε is −3.9 + 13i along a, 4.8 + 3.6i along b and −17 + 12i along c. Depending on the polarisation, it reflects 54% along a, 20% along b and 78% along c, a contrast of 58 points.", "Between 0.5 and 5 eV, a small sphere of it in water absorbs with its most prominent peak at 2.73 eV, where its cross-section for each volume is 44 μm² per μm³ and ε is −3.1 + 3.5i for the polarisation that absorbs most. By 5 eV that cross-section has risen further, to 58. The sphere's plasmon needs ε₁ near −3.5 and a small ε₂.", "From 1.88 eV to 2.22 eV the crystal is hyperbolic: ε₁ is negative for one polarisation and positive for another, and in both larger in size than ε₂. The loss matters least at 2.08 eV, where ε is −3.6 + 11i along a, 6.9 + 4.3i along b and −14 + 9.0i along c. Its lower end is set by the positive ε₁, and just beyond it ε is 3.5 + 3.6i along b. Its upper end is set by the positive ε₁, and just beyond it ε is 7.3 + 7.5i along b."]}, "run_times": {"this_property": ["r²SCAN single point with independent-particle optics (11 atoms, 240 k-points, 177 bands, k·p interpolation between the k-points): 3.2 min on 4 vCPUs (AMD EPYC)."]}}